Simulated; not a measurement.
{"molecule": "[AlI3]2", "what": "The cross section and rate for the ionisation of aluminium triiodide dimer by electrons, with its polarisability, in the gas", "formula": "Al2I6", "about": "Each species is calculated as one molecule in vacuum, in its lowest form found. Molecules are chosen to fill series, and some have never been made.", "series": ["The ions of the dimer of MI3, in the gas", "The ions of the dimer of AlX3, in the gas"], "method": {"structure": "The lowest form found of the neutral, a singlet, from starts that the learned potential OrbMol-v2 proposed. It was relaxed in ωB97X-D3(BJ), in PySCF.", "cross_section": "The binary-encounter-Bethe (BEB) model of Kim and Rudd (Phys. Rev. A 50, 3954), a formula with no fitted constant, on the binding and kinetic energies of Hartree–Fock orbitals from PySCF 2.15.1. Those are in def2-TZVP. The level with the largest share (87%) of the orbital that ωB97X-D3(BJ)'s ion lacks is moved to ωB97M-V's vertical ionisation energy, as is any that lies above that, and the others keep Hartree–Fock's energies, which are often too deep. The rates depend strongly on those levels, so they're rougher than the peak. It's the total over all the ions that a collision gives, but leaves out excitation followed by autoionisation. Orbitals of like energies are listed together. Atoms beyond Ne have that basis uncontracted, and SBKJC core potentials, after Huo and Kim (Chem. Phys. Lett. 319, 576). Ionisation from those cores is left out.", "on_G₀W₀'s_levels": "The same sum, on ωB97X-D3(BJ)'s orbitals in that basis, with their binding energies from PySCF's G₀W₀ (density-fitted, by analytic continuation), and with no level moved. Each estimates a band of the photoelectron spectrum, without spin–orbit coupling, though beyond about 20 eV a real band often breaks up into satellites. Levels that DFT puts deeper than 40 eV only keep DFT's energies, and are marked so. A level's make-up is Löwdin's, in the free atoms' orbitals.", "dipole_and_polarisability": "ωB97M-V without its VV10 term, in PySCF, with all electrons in x2c-TZVPPall and diffuse functions. The polarisability is the electronic part alone, from the dipole in small static fields."}, "checks_against_measurements": ["On 13 measured peak cross sections of main-group molecules (etchants, CO2 and halides of Si, Ga, Ge and Sn), BEB on Hartree–Fock's levels is off by a mean of 1.54 Å² (20.6%), and it misses the limits that were set beforehand (20% in values, 50% in their differences, and 85% of those with the right sign). Its mean signed error is -9.8%, and its largest is 3.71 Å². Its differences between related molecules are 38% off, and 10 of the 11 that are clearly not zero have the right sign. On those 13, BEB on G₀W₀'s levels is off by 22.7%, and misses the limits too. On 7 more (alcohols, oxides of nitrogen and C2H2), which are too few to judge, the two are off by 12.5% and 20.6%, or 16.1% and 19.5% with a rough value for SiMe4.", "The rates, and the cross sections away from the peak, aren't checked.", "On 240 measured photoelectron bands up to 20 eV, of 50 small closed-shell molecules with no metal (matched in order), G₀W₀ is off by a mean of 0.24 eV (1.6%) and at most 1.0 eV, which passes the limit of 3% that was set beforehand. On 58 measured first bands of closed shells, many with heavy atoms, G₀W₀ is off by a mean of 0.15 eV (1.3%) and at most 0.5 eV, which passes the limit of 3% that was set beforehand. Radicals' aren't checked.", "On 16 measured polarisabilities (of hydrides, halides, three metallocenes and OsO4), ωB97M-V is off by a mean of 0.31 Å³ (3.6%), which passes the limit of 6% that was set beforehand, as do its trends. It had no case like this one, so this counts as unchecked."], "vertical_ionisation_energy_eV": {"ωB97M-V": 9.27, "PBE0-D3(BJ)": 8.72, "r²SCAN-D4": 8.44, "B2GP-PLYP-D3(BJ)": 9.03, "CCSD(T)": 9.23}, "Hartree–Fock_orbitals_[binding_eV,kinetic_eV,electrons]": [[10.0, 14.0, 2, "moved to the ionisation energy"], [10.2, 13.8, 6], [10.5, 13.3, 4], [10.8, 12.7, 4], [11.2, 14.1, 2], [11.7, 13.6, 4], [12.3, 13.1, 4], [13.1, 11.7, 4], [13.5, 11.7, 2], [15.7, 10.4, 4], [24.5, 10.0, 8], [25.7, 10.4, 2], [26.6, 8.4, 2]], "BEB_cross_section_Å²": {"10 eV": 0.177, "12 eV": 2.82, "15 eV": 9.46, "20 eV": 18.8, "30 eV": 28.9, "50 eV": 34.4, "70 eV": 33.8, "100 eV": 30.7, "200 eV": 22.2, "500 eV": 12.1, "1000 eV": 7.09}, "its_peak": {"eV": 54, "Å²": 34.5}, "BEB_rate_coefficient_for_Maxwellian_electrons_m³_per_s": {"kT = 2 eV": {"value": 1.5e-15, "with_the_methods'_highest_and_lowest_ionisation_energies": [1.5e-15, 1.7e-15]}, "kT = 3 eV": {"value": 1.2e-14, "with_the_methods'_highest_and_lowest_ionisation_energies": [1.2e-14, 1.2e-14]}, "kT = 5 eV": {"value": 6.8e-14, "with_the_methods'_highest_and_lowest_ionisation_energies": [6.8e-14, 7.1e-14]}, "kT = 10 eV": {"value": 3e-13, "with_the_methods'_highest_and_lowest_ionisation_energies": [3e-13, 3.1e-13]}}, "on_G₀W₀'s_levels": {"G₀W₀_levels_[binding_eV,kinetic_eV,electrons,make-up]": [[9.7, 14.2, 4, "100% I 5p"], [9.8, 13.9, 4, "98% I 5p"], [10.0, 13.5, 4, "98% I 5p"], [10.3, 12.9, 4, "96% I 5p"], [10.6, 14.2, 2, "97% I 5p"], [11.0, 13.5, 2, "98% I 5p"], [11.3, 13.8, 2, "85% I 5p"], [11.6, 13.1, 4, "86% I 5p"], [12.3, 11.6, 4, "76% I 5p"], [12.6, 11.7, 2, "73% I 5p, 24% Al 3p"], [14.6, 10.3, 4, "61% I 5p, 24% Al 3s"], [21.1, 10.1, 8, "83% I 5s"], [22.1, 10.6, 2, "84% I 5s"], [22.8, 8.6, 2, "74% I 5s"]], "BEB_cross_section_Å²": {"10 eV": 0.219, "12 eV": 4.02, "15 eV": 11.7, "20 eV": 21.7, "30 eV": 32.8, "50 eV": 38.2, "70 eV": 37.1, "100 eV": 33.6, "200 eV": 24.0, "500 eV": 13.0, "1000 eV": 7.61}, "its_peak": {"eV": 52, "Å²": 38.2}, "BEB_rate_coefficient_for_Maxwellian_electrons_m³_per_s": {"kT = 2 eV": 1.9e-15, "kT = 3 eV": 1.4e-14, "kT = 5 eV": 8e-14, "kT = 10 eV": 3.5e-13}, "agreement": "Its first level, at 9.56 eV, is within 1% of ωB97M-V's vertical ionisation energy without its spin–orbit shift. Its peak is 11% above that on Hartree–Fock's levels, and its rate at kT = 3 eV is 24% above theirs."}, "in_ωB97M-V": {"dipole_moment_D": 0.89, "mean_polarisability_Å³": 37.5}, "atoms_in_ωB97X-D3(BJ)_Å": "Al 0.000 0.000 0.000; I -2.044 1.327 -0.124; I 0.369 -0.798 2.450; I 0.410 -1.859 -1.523; Al 2.779 0.037 1.929; I 4.093 -1.809 1.032; I 2.060 1.591 -0.031; I 3.590 1.403 3.782", "run_times": ["ωB97X-D3(BJ) relaxations of a neutral species, with its vibrations, and its single points in four functionals and with spin–orbit coupling, and its ions at that structure, its Hartree–Fock orbitals and its dipole in small fields, in PySCF (8 atoms): 1,760 s on 16 vCPUs (AMD EPYC).", "ωB97X-D3(BJ) single points of a neutral and its cation, with the neutral's Hartree–Fock orbitals and G0W0 levels, in PySCF (8 atoms): 516 s on 16 vCPUs (Intel Xeon)."]}